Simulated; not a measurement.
{"formula": "RbClO3", "space_group": "R3m", "property": "the optical frequencies, with the atoms that move in each", "method": {"name": "lattice dynamics at Γ, starting from the crystal as relaxed in r²SCAN0", "program": "our DFT code", "run_in": "r²SCAN0", "as_run": ["Our DFT code calculated the vibrations at Γ by perturbation theory in r²SCAN0, for the relaxed crystal."], "in_general": "The harmonic frequencies at the zone centre of the primitive cell are calculated in the ground state's own method and magnetic order, for a metal or an insulator. They leave out the longitudinal shift, anharmonicity and the rest of the zone, so they can't show that a crystal is stable. Against 15 or more crystals' measurements, r²SCAN's and HSE06's highest frequency was typically 2 or 3% off, more if soft. Our DFT code gives the force constants, or VASP the forces on displaced atoms, from which our own scripts take them. The scripts impose the crystal's symmetry and the acoustic sum rule, and find the modes."}, "notes": ["Our DFT code calculated the vibrations at Γ by perturbation theory in r²SCAN0, for the relaxed crystal."], "structure": {"cell": {"a": 6.067, "c": 8.073}, "sites": [["Rb", "3a", 0, 0, 0], ["Cl", "3a", 0, 0, 0.468], ["O", "9b", 0.1296, 0.8704, 0.3984]], "relaxed_in": "r²SCAN0", "starting_structure": "a measured one from the Crystallography Open Database"}, "values": {"lowest_optical_vibration_at_Γ_in_cm⁻¹": 78, "highest_vibration_at_Γ_without_the_longitudinal_shift_in_cm⁻¹": 1021}, "notes_on_the_results": {"notes": ["Optical vibrations at Γ in cm⁻¹, each with the element that has the largest share of its kinetic energy: 78 (49% Rb), 100 (×2, 49% Rb), 128 (100% O), 148 (×2, 93% O), 510 (×2, 86% O), 648 (68% O), 1006 (75% O), 1021 (×2, 62% O). In a polar crystal these are the transverse frequencies.", "Each element's frequency in cm⁻¹, if one of its atoms moved in every primitive cell, all in step, with the other atoms held, as a root mean square over sites and directions: Rb 66, Cl 650 and O 562. The root mean square of all the frequencies at Γ, with the three acoustic ones as zero, is 524 cm⁻¹."]}, "run_times": {"this_calculation": ["Our DFT code, r²SCAN0 DFPT Γ-point phonons with their ground state (5 atoms, 108 k-points): 2.7 min on 16 vCPUs (AMD EPYC)."]}}